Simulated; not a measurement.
{"formula": "SrMg5Au3", "space_group": "Cmcm", "property": "relaxed structure and formation energy", "method": {"name": "r²SCAN", "program": "our DFT code", "known_error": "On alloys and other crystals with few anions or none in our tests, it missed measured formation enthalpies by 0.05 eV per atom and volumes by 1.5% on average. Its competing phases and elements may have used any of our builds. Put on one zero, their energies agreed within 0.13 meV per atom in nine of ten, but about one magnetic run in fifty ended in another state."}, "notes": ["A learned potential took the relaxation's first steps, and DFT finished it. No distortion of lower symmetry was looked for, except any that an order of spins or orbitals brings, so the crystal may be unstable against one.", "The values with spin–orbit coupling rest on a further run, with no atom moved. All the others leave it out. In our tests on six compounds, our DFT code and VASP differed by 0.01 eV per atom on average in the coupling's effect on the formation energy.", "The hull is built from a list of measured and predicted phases of these elements, in the same method. Most of those were relaxed by a learned potential and then loosely by DFT, which in a few left the potential's cell as it was.", "In our tests the cohesive energies of 22 transition metals missed by 0.4 eV per atom on average, and a compound carries its elements' errors in proportion.", "The states at the Fermi level are averaged over about 0.1 eV.", "A label such as Mg1 counts that element's sites, in the structure's order.", "The formation energy is relative to fcc Sr (ferromagnetic in r²SCAN, unlike the real metal; the moments lower that metal by about 8 meV per Sr atom), hcp Mg and fcc Au.", "Our list of phases has no other structure of this formula, so none was compared."], "values": {"formation_energy_eV_per_atom": -0.517, "energy_above_hull_meV_per_atom": 55, "cohesive_energy_eV_per_atom": 2.81, "band_gap_eV": 0.0, "states_at_fermi_level_per_eV_per_atom": 0.43, "unenhanced_sommerfeld_coefficient_mJ_per_K2_per_mol_of_atoms": 1.0, "density_g_per_cm3": 6.44, "volume_Å3_per_atom": 22.93, "magnetic_order": "none", "formation_energy_with_spin_orbit_eV_per_atom": -0.532, "band_gap_with_spin_orbit_eV": 0.0, "states_at_fermi_level_with_spin_orbit_per_eV_per_atom": 0.43, "dimensions_of_bonding": 3, "is_polar": false, "nearest_neighbours_Å": {"Mg–Au": 2.67, "Sr–Au": 3.47}, "neighbours": {"Sr": "7 Au (4 at 3.47, 2 at 3.77 and 1 at 4.10 Å) and 14 Mg at 3.88 to 4.27 Å", "Mg1": "4 Au at 2.81 Å and 6 Mg (2 at 2.96 and 4 at 3.00 Å)", "Mg2": "4 Au (1 at 2.67, 1 at 2.76 and 2 at 2.88 Å), 5 Mg (1 at 2.96, 2 at 3.06 and 2 at 3.16 Å) and 2 Sr at 3.88 Å", "Mg3": "4 Au (3 at 2.74 and 1 at 2.77 Å), 5 Mg (1 at 2.84, 2 at 3.00 and 2 at 3.16 Å) and 2 Sr at 4.08 Å", "Au1": "6 Mg (4 at 2.74 and 2 at 2.76 Å) and 3 Sr (2 at 3.77 and 1 at 4.10 Å) [2 more Mg at 3.77 Å]", "Au2": "7 Mg at 2.67 to 2.88 Å and 2 Sr at 3.47 Å"}, "shortest_distances_of_other_pairs_Å": {"Au–Au": 3.61}, "lowest_mixture_of_other_formulas": [{"formula": "Sr2Mg12Au7", "space_group": "P-6", "share_of_atoms": 0.875, "formation_energy_eV_per_atom": -0.567, "structure_is_from": "Alexandria"}, {"formula": "Sr2Mg4Au3", "space_group": "P-62m", "share_of_atoms": 0.125, "formation_energy_eV_per_atom": -0.606, "structure_is_by_analogy": true}], "energy_above_that_mixture_meV_per_atom": 55}, "structure": {"cell": {"a": 4.308, "b": 14.372, "c": 13.331}, "sites": [["Sr", "4c", 0, 0.1625, 0.25], ["Mg", "4a", 0, 0, 0], ["Mg", "8f", 0, 0.1986, 0.5599], ["Mg", "8f", 0, 0.4424, 0.1434], ["Au", "4c", 0, 0.8775, 0.25], ["Au", "8f", 0, 0.3842, 0.5525]], "relaxed_in": "r²SCAN", "before_relaxation": {"source": "a calculated one from the Alexandria database", "space_group": "Cmcm", "cell": {"a": 4.44, "b": 14.409, "c": 13.255}, "sites": [["Sr", "4c", 0, 0.1586, 0.25], ["Mg", "4a", 0, 0, 0], ["Mg", "8f", 0, 0.1985, 0.5603], ["Mg", "8f", 0, 0.4419, 0.1425], ["Au", "4c", 0, 0.8858, 0.25], ["Au", "8f", 0, 0.3837, 0.5538]]}}, "notes_on_the_results": {"notes": ["No lower state came from starting with parallel spins."]}, "run_times": {"relaxation_and_ground_state": ["The learned potential PET-MAD, first guess at the structure, which DFT may not use (18 atoms): 15 s on 4 vCPUs (AMD EPYC).", "Our DFT code, r²SCAN single point, 2 runs (18 atoms): 39 s (80 k-points, light settings) and 72 s (24 k-points, spin-polarised) on 4 vCPUs (Intel Xeon).", "Our DFT code, r²SCAN single point, 3 runs (18 atoms): from 21 s (240 k-points) to 33 s (80 k-points, spin-polarised, light settings) on 16 vCPUs (Intel Xeon), summing to 76 s.", "Our DFT code, r²SCAN relaxation (18 atoms, 96 k-points, 6 steps): 39 s on 16 vCPUs (Intel Xeon).", "Our DFT code, r²SCAN single point with band energies (18 atoms, 108 k-points, bands at 130 k-points): 46 s on 16 vCPUs (Intel Xeon).", "Our DFT code, r²SCAN single point with density of states (18 atoms, 81 k-points, 648-point k-mesh for the density of states): 30 s on 16 vCPUs (Intel Xeon).", "Our DFT code, r²SCAN+SOC single point with density of states (18 atoms, 81 k-points, 648-point k-mesh for the density of states): 2.5 min on 16 vCPUs (Intel Xeon).", "Together these used 99 vCPU-minutes."]}}